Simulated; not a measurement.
{"formula": "BaLa3Ni2O8", "space_group": "Amm2", "property": "piezoelectric response", "method": {"name": "r²SCAN+U (U = 2.4 eV on Ni), from the Berry phases and stresses of strained cells, the Born charges and the vibrations at Γ, at 0 K", "program": "dft", "known_error": "In our tests of r²SCAN on three crystals like wurtzite, d₃₃ was 2 to 20% from the measured one, and a soft crystal's coefficients, or those whose electrons' and atoms' parts largely cancel, can be much further off; none of those tests was on a magnet."}, "notes": ["The remaining notes are on the crystal's structure and ground state.", "In our tests on oxides of divalent Mn or Ni, the gap in r²SCAN with a U was mostly too narrow, by up to 1.8 eV.", "r²SCAN+U can choose the wrong magnetic order, or give one to a crystal that really has none."], "caution": "The crystal's structure or ground state is in some doubt; see the notes after the results.", "values": {"largest_longitudinal_e_C_per_m2": null, "largest_longitudinal_d_pC_per_N": null, "largest_shear_d_pC_per_N": null, "size_of_hydrostatic_d_pC_per_N": null, "largest_longitudinal_g_mV_m_per_N": null, "largest_thickness_coupling_k2_percent": null, "largest_shear_thickness_coupling_k2_percent": null, "largest_clamped_film_e31f_C_per_m2": null, "largest_harvesting_figure_GPa": null, "e_C_per_m2": null, "d_pC_per_N": null}, "structure": {"cell": {"a": 5.473, "b": 5.439, "c": 12.837}, "sites": [["Ba", "2a", 0, 0, 0], ["La", "2a", 0, 0, 0.2805], ["La", "2b", 0.5, 0, 0.5072], ["La", "2b", 0.5, 0, 0.7838], ["Ni", "2a", 0, 0, 0.642], ["Ni", "2b", 0.5, 0, 0.1405], ["O", "2a", 0, 0, 0.4686], ["O", "2a", 0, 0, 0.8014], ["O", "2b", 0.5, 0, 0.3254], ["O", "2b", 0.5, 0, 0.9695], ["O", "8f", 0.2623, 0.2497, 0.6501]], "relaxed_in": "r²SCAN+U (U = 2.4 eV on Ni)", "starting_structure": "a calculated one from the Alexandria database"}, "ground_state": {"method": "r²SCAN+U", "program": "dft", "energy_above_hull_meV_per_atom": 15, "magnetic_order": "ferromagnetic", "kind_of_order_is_decided_in_this_method": false}, "notes_on_the_results": {"notes": ["No reliable coefficients were found. A vibration at Γ is imaginary, at 78i cm⁻¹, so in r²SCAN+U the crystal would distort, unless zero-point motion or heat holds it. The response to a strain is given only at a minimum. That vibration's kinetic energy is 75% O and 25% La. Moving the atoms along the vibration at 78i cm⁻¹ would lower the space group to Cm.", "The remaining notes are on the crystal's structure and ground state.", "The magnetic order is undecided, since the lowest states are too close to rank with confidence."]}, "run_times": {"this_property": ["r²SCAN+U finite-difference Γ-point phonons with their ground state (14 atoms, 200 k-points, spin-polarised): 19 min on 16 vCPUs (Intel Xeon).", "r²SCAN+U single point with Berry-phase polarisation, 37 runs (14 atoms, 7×7×7 k-mesh, spin-polarised): 22 s to 2.9 min each on 16 vCPUs, summing to 32 min.", "HSE06 single point (14 atoms, 48 k-points, spin-polarised): 2.7 min on 16 vCPUs (AMD EPYC).", "HSE06 DFPT permittivity and Born charges with their ground state (14 atoms, 48 k-points, spin-polarised): 51 min on 32 vCPUs (Intel Xeon).", "PBEsol+U single point, 4 runs (14 atoms, spin-polarised): from 15 s (36 k-points, light settings) to 54 s (200 k-points) on 4 vCPUs (Intel Xeon), summing to 1.9 min.", "PBEsol+U search for the lowest filling of the orbitals (14 atoms, 3×3×3 k-mesh, spin-polarised, light settings): 95 s on 4 vCPUs (Intel Xeon).", "PBEsol+U single point with band energies, 2 runs (14 atoms, 200 k-points, spin-polarised): 22 s (bands at 40 k-points) and 42 s (bands at 134 k-points) on 16 vCPUs (Intel Xeon).", "PBEsol+U DFPT permittivity and Born charges with their ground state (14 atoms, 200 k-points, 540-point k-mesh for the density and further k-points of its own for the field's response, spin-polarised): 3.4 min on 32 vCPUs (Intel Xeon).", "Together these used 43 vCPU-hours."]}}